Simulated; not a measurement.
{"formula": "NdOCl", "space_group": "P4/nmm", "property": "surface energy and band edges", "of": {"face": "(0 0 1)", "termination": "Cl, with Nd at 1.35 Å beneath it as cut"}, "method": {"name": "r²SCAN on a slab, with HSE06 for the band edges that are marked so", "program": "our DFT code", "known_error": "In our tests on ten faces, ionisation energies were on average 0.4 eV off in HSE06 and 0.8 in r²SCAN, and up to 1.1 and 1.7 too low (MgO), and seven faces' affinities 0.3 and 0.4 eV off on average, and up to 0.9 and 1.2; the surface energy is untested."}, "notes": ["The cut breaks 12.2 Nd–Cl (3.09 Å) bonds per nm², for the two new faces together.", "The band edges leave out the 4f levels of Nd, which may really lie in the gap and set the ionisation energy or the affinity.", "The slab is bare and stoichiometric. A learned potential (PET-OMat) chose its cut and starting positions, from which r²SCAN relaxed it, with its middle held. A reconstruction may have been missed.", "The remaining notes are on the crystal's structure and ground state.", "Nd is calculated as trivalent, with its 4f electrons held in the core, so their moment and levels are left out. Its PAW file is pslibrary's, regenerated with an added f projector that was set by agreement with VASP.", "The gap in r²SCAN is usually too narrow, but the 4f levels that are left out, above all Pr's and Tb's, can really lie inside a wide gap, and make the real one narrower still."], "structure": {"origin_choice": 2, "cell": {"a": 4.051, "c": 6.805}, "sites": [["Nd", "2c", 0.25, 0.25, 0.1739], ["O", "2a", 0.75, 0.25, 0], ["Cl", "2c", 0.25, 0.25, 0.6284]], "relaxed_in": "r²SCAN", "starting_structure": "a measured one from the Crystallography Open Database", "slab": {"atoms": 18, "thickness_A": 20.4, "surface_cell": {"a": 4.05, "b": 4.05, "gamma": 90.0}}}, "values": {"surface_energy_J_per_m2": 0.26, "ionisation_energy_eV": 7.53, "electron_affinity_eV": 2.33, "ionisation_energy_hse06_eV": 8.16, "electron_affinity_hse06_eV": 2.1, "gap_at_face_eV": 5.19, "tensile_surface_stress_averaged_over_directions_N_per_m": 1.7, "outer_atoms_move_out_from_slab_middle_A": {"Cl": 0.07}}, "ground_state": {"method": "r²SCAN", "program": "our DFT code", "energy_above_hull_meV_per_atom": 0, "magnetic_order_without_4f_moments": "none"}, "run_times": {"this_property": ["The learned potential PET-OMat, first guess at the structure, which DFT may not use (6 atoms): 11 s on 4 vCPUs (Intel Xeon).", "The learned potential PET-OMat, screening and relaxations of candidate slabs, 2 runs (at most 128 atoms): 46 s (1 face) and 1.8 min (12 faces) on 16 vCPUs (AMD EPYC).", "Our DFT code, r²SCAN relaxation in a fixed cell, 2 runs (16 k-points, cell with vacuum): 12 s (12 atoms, 4 steps) and 14 s (18 atoms, 2 steps) on 4 vCPUs (AMD EPYC).", "Our DFT code, r²SCAN relaxation in a fixed cell, 2 runs (8 k-points, cell with vacuum): 36 s (54 atoms, 6 steps) and 38 s (36 atoms, 7 steps) on 16 vCPUs (AMD EPYC).", "Our DFT code, r²SCAN single point, 6 runs: from 7 s (6 atoms, 100 k-points) to 18 s (36 atoms, 3 k-points, cell with vacuum) on 4 vCPUs (AMD EPYC), summing to 59 s.", "Our DFT code, r²SCAN single point, 2 runs (10 k-points, cell with vacuum): 12 s (36 atoms) and 19 s (54 atoms) on 16 vCPUs (AMD EPYC).", "Our DFT code, r²SCAN single point with band energies, 2 runs (cell with vacuum): 9 s (18 atoms, 25 k-points, bands at 23 k-points) and 37 s (54 atoms, 10 k-points, bands at 21 k-points) on 16 vCPUs (AMD EPYC).", "Our DFT code, r²SCAN single point with band energies (6 atoms, 75 k-points, bands at 1 k-point): 5 s on 4 vCPUs (AMD EPYC).", "Our DFT code, HSE06 single point with band energies (6 atoms, 75 k-points, bands at 5 k-points): 36 s on 16 vCPUs (AMD EPYC).", "Our DFT code, HSE06 single point, 2 runs (cell with vacuum): 19 s (12 atoms, 9 k-points) and 5.9 min (36 atoms, 3 k-points) on 16 vCPUs (AMD EPYC).", "Together these used 3.3 vCPU-hours.", "These runs were for 2 cuts of its faces together."]}}